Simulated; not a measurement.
{"formula": "Nb2WSi6", "space_group": "C222", "property": "plasma frequency and Fermi velocity", "method": {"name": "r²SCAN", "program": "The DFT code and BoltzTraP2 26.3.1", "known_error": "In our tests on 28 metals, its plasma frequencies missed the measured ones by 13% in the median and were mostly too high, most of all in the magnets Fe and FeSn, at 1.7 and 2.6 times the measured."}, "notes": ["BoltzTraP2 interpolated the bands from 285 irreducible k-points. The sums over the Fermi surface are at 300 K, without spin–orbit coupling. The plasma frequency is Drude's, unscreened. All electrons are taken to have one mean free path λ, which isn't calculated. Correlations that make electrons heavier are left out."], "values": {"plasma_frequency_eV": 2.78, "rms_fermi_velocity_1e5_m_per_s": 3.86, "resistivity_times_mean_free_path_1e-16_ohm_m2": 28.2, "lowest_plasma_frequency_eV": 2.18, "highest_plasma_frequency_eV": 3.44, "resistivity_times_mean_free_path_along_best_axis_1e-16_ohm_m2": 22.6, "resistivity_times_mean_free_path_along_worst_axis_1e-16_ohm_m2": 35.7}, "structure": {"cell": {"a": 4.718, "b": 8.244, "c": 6.534}, "sites": [["Nb", "4k", 0.25, 0.25, 0.6668], ["W", "2a", 0, 0, 0], ["Si", "4g", 0, 0.3396, 0], ["Si", "8l", 0.2395, 0.4215, 0.3315]], "relaxed_in": "r²SCAN", "starting_structure": "a calculated one from the Alexandria database"}, "ground_state": {"method": "r²SCAN", "program": "dft", "energy_above_hull_meV_per_atom": 22, "magnetic_order": "none"}, "notes_on_the_results": {"notes": ["The plasma frequency is 3.44 eV along c, 2.55 along a and 2.18 along b, with a root mean square of 2.78. On their own k-mesh, these sums have 0.28 states per eV and atom at the Fermi level.", "The resistivity times λ is 22.6 × 10⁻¹⁶ Ω m² along c, 29.4 along a and 35.7 along b, with a harmonic mean of 28.2."]}, "run_times": {"this_property": ["r²SCAN single point with band energies (9 atoms, 400 k-points, bands at 111 k-points): 24 s on 4 vCPUs (AMD EPYC).", "r²SCAN single point with band energies, 2 runs (9 atoms, 400 k-points): 11 s (bands at 285 k-points) and 15 s (bands at 320 k-points) on 16 vCPUs (AMD EPYC).", "BoltzTraP2, band interpolation and Boltzmann transport, 2 runs (9 atoms, 3 bands): 4 s (111 irreducible k-points) and 4 s (285 irreducible k-points) on 4 vCPUs (AMD EPYC).", "Together these used 9.1 vCPU-minutes."]}}